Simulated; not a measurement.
{"formula": "Na2W2O7", "space_group": "Cmce", "property": "Bader charges", "method": {"name": "r²SCAN, with Bader's analysis of the density", "program": "our DFT code", "known_error": "In our tests on over 100 crystals, our DFT code's and VASP's mean charges of an element differed by 0.01 e in the median, and by about 0.3 e at most, in perchlorates, where our DFT code's match a calculation with all the electrons."}, "notes": ["Sites are numbered by element in the order of the structure's list, and are given only where an element's atoms differ by 0.05 e or more.", "A Bader charge is not an oxidation state: in a salt it's usually smaller, and in an alloy it also counts how the atoms share the space.", "Our own script averages the atoms' charges, and gives any maximum of the density on a bond between two like atoms of a non-metal or metalloid to those atoms.", "The values leave out spin–orbit coupling.", "The remaining notes are on the crystal's structure and ground state.", "In a wide-gap oxide of Ti, V, Nb, Ta, Mo or W, the gap in r²SCAN is typically 0 to 15% below the measured edge of absorption, by our tests.", "With spin–orbit coupling a gap in r²SCAN is usually too narrow, so it needn't be nearer the real one than the gap without."], "caution": "The crystal's structure or ground state is in some doubt; see the notes after the results.", "values": {"mean_charges_e": {"Na": 0.9, "W": 3.0, "O": -1.12}, "charges_of_unlike_sites_e": {"W1": 3.07, "W2": 2.93, "O1": -1.08, "O2": -1.18, "O3": -1.14, "O4": -1.03, "O5": -1.17}, "mean_basin_volumes_Å3": {"Na": 8.7, "W": 10.6, "O": 17.0}}, "structure": {"cell": {"a": 7.214, "b": 11.878, "c": 14.734}, "sites": [["Na", "8d", 0.2515, 0, 0], ["Na", "8f", 0, 0.1704, 0.3447], ["W", "8e", 0.25, 0.4126, 0.25], ["W", "8f", 0, 0.2476, 0.5848], ["O", "8f", 0, 0.1229, 0.0283], ["O", "8f", 0, 0.1257, 0.7813], ["O", "8f", 0, 0.1396, 0.5021], ["O", "16g", 0.202, 0.0047, 0.3388], ["O", "16g", 0.2027, 0.2342, 0.6555]], "relaxed_in": "r²SCAN", "starting_structure": "a measured one from the Crystallography Open Database"}, "ground_state": {"method": "r²SCAN", "program": "our DFT code", "energy_above_hull_meV_per_atom": 0, "magnetic_order": "none"}, "notes_on_the_results": {"notes": ["The remaining notes are on the crystal's structure and ground state.", "The ground state's band edges weren't searched for again with spin–orbit coupling, so its gap with that may be too wide."]}, "run_times": {"this_property": ["Our DFT code, r²SCAN single point with Bader charges (44 atoms, 64 k-points): 33 s on 16 vCPUs (Intel Xeon)."]}}